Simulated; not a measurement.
{"formula": "FeGeAsO", "space_group": "P4/nmm", "property": "phonon spectrum", "method": {"name": "harmonic phonons by finite displacements in r²SCAN+rVV10", "program": "Our DFT code for the forces and phonopy 4.13 for the interpolation, with our own scripts for the force constants and sums", "known_error": "In our tests of r²SCAN, 11 of 136 crystals with a measured structure had an imaginary mode, and in 7 crystals whose lowest mode was at 20i to 73i cm⁻¹, VASP's lay within 9 cm⁻¹ of it."}, "notes": ["The force constants are from frozen waves at 8 distinct wavevectors, on a superlattice that is at least 11 Å across.", "Its magnetic state has less symmetry than its space group, as has any distortion that comes with it, which can split modes, and where it makes two kinds of one named point, the softer is listed.", "The electrons are smeared by 0.15 eV, which weakens any anomaly that comes from the Fermi surface.", "The zone's boundary is listed only where a wave doubles the cell.", "The k-points can move a metal's low modes far: in our tests a denser mesh raised one by half in one metal, and made a large imaginary one real in another.", "The dispersion's lines are in the reciprocal axes of the conventional cell, and run from Γ up to the wave that doubles the primitive cell. A point with * is interpolated, which is least sure for the lowest branches, and can make a real mode imaginary. The moments make some equivalent directions unlike. Each line is only one of those, and its indices don't say which.", "A negative frequency is an imaginary one.", "Wavevectors q are in the reciprocal axes of the conventional cell.", "The remaining notes are on the crystal's structure and ground state.", "r²SCAN+rVV10 can give a metal moments that are too large, or that the real one lacks, and can choose the wrong order."], "caution": "Some of these results are doubtful; see the notes after them.", "values": {"has_imaginary_modes": true, "most_imaginary_frequency_cm-1": -57, "most_imaginary_at": "q = (1/4, 1/4, 1/4)", "highest_frequency_cm-1": 502, "optical_frequencies_at_gamma_cm-1": [-2, 7, 76, 91, 122, 124, 155, 164, 165, 166, 170, 186, 206, 209, 227, 236, 266, 282, 367, 455, 468], "frequencies_at_zone_boundary_cm-1": {"M": [-39, -38, 104, 105, 118, 118, 121, 121, 121, 126, 147, 149, 166, 175, 183, 194, 197, 244, 261, 263, 302, 319, 444, 502], "A": [-38, -35, 104, 105, 118, 118, 120, 121, 122, 123, 145, 148, 166, 178, 186, 193, 195, 244, 261, 263, 302, 319, 444, 501], "Z": [-5, -2, 6, 6, 40, 61, 93, 122, 124, 154, 164, 166, 167, 169, 185, 206, 208, 228, 236, 266, 279, 368, 454, 468], "R": [19, 19, 75, 75, 91, 91, 116, 116, 151, 151, 171, 171, 195, 195, 213, 213, 222, 222, 230, 230, 378, 378, 413, 413], "X": [24, 24, 75, 75, 89, 89, 113, 113, 151, 151, 170, 170, 195, 195, 213, 213, 222, 222, 230, 230, 377, 377, 413, 413]}, "dispersion_cm-1": {"(ζ, 0, 0)": {"ζ = 0": [-2, 0, 0, 0, 7, 76, 91, 122, 124, 155, 164, 165, 166, 171, 186, 206, 209, 227, 236, 266, 282, 367, 455, 468], "ζ = 1/8*": [12, 18, 19, 48, 68, 76, 94, 116, 118, 145, 160, 169, 170, 186, 187, 202, 206, 226, 240, 275, 276, 367, 450, 465], "ζ = 1/4*": [17, 32, 39, 75, 91, 96, 103, 110, 129, 134, 161, 175, 180, 190, 191, 201, 204, 227, 241, 262, 302, 371, 435, 455], "ζ = 3/8*": [13, 34, 59, 80, 89, 96, 108, 120, 126, 163, 168, 180, 184, 190, 198, 202, 218, 228, 235, 244, 338, 387, 410, 438], "ζ = 1/2": [24, 24, 75, 75, 89, 89, 113, 113, 151, 151, 170, 170, 195, 195, 213, 213, 222, 222, 230, 230, 377, 377, 413, 413]}, "(ζ, ζ, 0)": {"ζ = 0": [-2, 0, 0, 0, 7, 76, 91, 122, 124, 155, 164, 165, 166, 171, 186, 206, 209, 227, 236, 266, 282, 367, 455, 468], "ζ = 1/8*": [-36, 16, 25, 52, 75, 95, 110, 114, 115, 147, 147, 176, 187, 188, 197, 198, 203, 208, 243, 272, 315, 352, 425, 477], "ζ = 1/4*": [-56, -27, 60, 81, 89, 95, 107, 109, 135, 138, 164, 177, 184, 190, 196, 213, 229, 239, 240, 257, 314, 343, 408, 482], "ζ = 7/24*": [-57, -37, 73, 87, 96, 96, 108, 114, 134, 135, 150, 170, 183, 192, 195, 228, 238, 242, 256, 258, 298, 307, 436, 477], "ζ = 3/8*": [-52, -44, 100, 100, 104, 105, 110, 121, 126, 129, 142, 157, 179, 193, 194, 207, 232, 253, 261, 269, 285, 289, 461, 478], "ζ = 1/2": [-39, -38, 104, 105, 118, 118, 121, 121, 121, 126, 147, 149, 166, 175, 183, 194, 197, 244, 261, 263, 302, 319, 444, 502]}, "(0, 0, ζ)": {"ζ = 0": [-2, 0, 0, 0, 7, 76, 91, 122, 124, 155, 164, 165, 166, 171, 186, 206, 209, 227, 236, 266, 282, 367, 455, 468], "ζ = 1/8*": [-2, 1, 2, 6, 13, 74, 92, 122, 124, 155, 164, 165, 167, 170, 186, 206, 209, 227, 236, 266, 282, 367, 455, 468], "ζ = 1/4*": [-2, -2, 4, 6, 25, 70, 92, 122, 124, 155, 164, 165, 167, 170, 185, 206, 209, 227, 236, 266, 281, 368, 455, 468], "ζ = 3/8*": [-4, -2, 6, 6, 35, 64, 93, 122, 124, 154, 164, 166, 167, 169, 185, 206, 208, 227, 236, 266, 280, 368, 454, 468], "ζ = 1/2": [-5, -2, 6, 6, 40, 61, 93, 122, 124, 154, 164, 166, 167, 169, 185, 206, 208, 228, 236, 266, 279, 368, 454, 468]}}, "density_of_states": {"bin_width_cm-1": 40, "percent_of_modes": [3, 5, 20, 11, 19, 10, 10, 3, 2, 3, 3, 4, 1], "percent_imaginary": 5.9}, "mean_frequency_cm-1": null, "zero_point_energy_meV_per_atom": null, "vibrational_entropy_J_per_K_mol_atoms": null, "isochoric_heat_capacity_J_per_K_mol_atoms": null}, "structure": {"origin_choice": 2, "cell": {"a": 4.118, "c": 8.888}, "sites": [["Fe", "2c", 0.25, 0.25, 0.4969], ["Ge", "2a", 0.75, 0.25, 0], ["As", "2c", 0.25, 0.25, 0.8326], ["O", "2b", 0.75, 0.25, 0.5]], "relaxed_in": "r²SCAN+rVV10", "starting_structure": "a calculated one from the Open Quantum Materials Database"}, "ground_state": {"method": "r²SCAN+rVV10", "program": "our DFT code", "energy_above_hull_meV_per_atom": 460, "magnetic_order": "antiferromagnetic"}, "notes_on_the_results": {"notes": ["The imaginary modes weren't calculated again with more k-points, although too few can make one where the bands are steep.", "There are imaginary modes at 6 of the 8 wavevectors that were calculated. The lowest calculated mode is 57i cm⁻¹ at q = (1/4, 1/4, 1/4). It has 51% of its kinetic energy on As and 49% on Ge, and moves the atoms mostly perpendicular to c. So in r²SCAN the crystal would distort at 0 K, but that functional can invent such a mode in a magnetic metal. In our test it gave a stable ferromagnet (hcp Co) a mode of about 250i cm⁻¹ in two codes, where PBEsol has a real one at 266 cm⁻¹.", "The sums over the modes don't count as values, since they need every mode to be real. With every imaginary mode, which is 5.9% of all, taken as a real one of the same size, the sums over the zone give a mean frequency of 187 cm⁻¹, a zero-point energy of 34.8 meV per atom, and at 298 K an entropy of 34.1 and a heat capacity of 22.9 J/(K·mol of atoms).", "The forces are those of its calculated antiferromagnetic order at 0 K.", "The remaining notes are on the crystal's structure and ground state.", "In its magnetic order, a distortion strains the crystal by up to 0.4%, which is averaged out in the structure that is given."]}, "run_times": {"this_property": ["Our DFT code, r²SCAN+rVV10 single point, 49 runs (spin-polarised): from 36 s (16 atoms, 288 k-points) to 8.4 min (32 atoms, 144 k-points) on 16 vCPUs, summing to 3.4 h.", "phonopy, phonon spectrum and thermal properties from given force constants (8 atoms): 1 s on 4 vCPUs (Intel Xeon).", "phonopy, phonon density of states from given force constants (8 atoms): 2 s on 4 vCPUs (Intel Xeon).", "phonopy, phonon dispersion from given force constants (8 atoms): 1 s on 4 vCPUs (Intel Xeon).", "Together these used 55 vCPU-hours."]}}